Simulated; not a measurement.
{"material": "Ta(110) on Sr-ended SrZrO₃(010) (orthorhombic perovskite structure)", "family": "metal films on oxides and halides", "design": {"metal": "Ta(110)", "substrate": "SrZrO3(010):Sr"}, "interface": "Ta(110) on Sr-ended SrZrO₃(010) (orthorhombic perovskite structure)", "metal_structure": "bcc", "model": "A clean film on a clean face, at 0 K. It is strained to a common cell with at least six of its atoms to a layer, and never to a smaller one or a multiple of that, even where the two lattices match, so it usually meets the face at many different sites. The work of adhesion is the work to part them, or twice the metal's surface energy if that is less. The contact angle follows from it by the Young–Dupré equation.", "method": "r²SCAN+rVV10 with PAW at 450 eV, in the DFT code. The learned potential PET-MAD searched for the face's reconstruction and the film's placing, and DFT relaxed the lowest that it found, with the ceramic's lower half held and the film's outer layers rigid. There is no dipole correction. Each material's crystal and surface energy, and an insulator's band edges, were calculated once beforehand, and aren't among this design's timed runs.", "check_against_measurements": {"summary": "The work of adhesion was compared with published wetting, mostly read at second hand (Harding 1970, Ogino 1973, Li 1992, Gladkikh 2015, and others). Nearly all is of liquid drops, whose works were divided by 0.78, the median ratio of the liquids' measured tensions to the calculated surface energies. On 46 pairs, changes were 0.73 J/m² off, against 0.84 for predicting none, but changes of substrate alone were no better than predicting none, and Fe, Co and Ni on silica came out about 1 J/m² too low. So the least change is supported only for a change of metal. A single contact angle, fitted to all pairs, does better, at 0.60. Pairs that reacted in the laboratory were left out, though some are allowed here, such as Ti on MgO. The angle was not scored, and the height and the barrier are unchecked. Three pairs that were found later, on Y₂O₃ and BaTiO₃, were missed by 0.4 to 0.6 J/m², and leave those figures nearly as they are. Only 16 of the listed crystals were compared, so the rest are unchecked, as are films of Sb, Bi and compounds.", "properties": {"work of adhesion": {"bar": "missed, with an error in a change of 0.73 J/m² where at most 0.45 was allowed, and 73% of signs right where 80% were needed", "least_change_taken_as_resolved": "0.8 J/m²"}}, "failed": {"a work of adhesion's change between two substrates": "an error in a change of 0.68 J/m², against a bar of 0.45 and 0.60 for predicting no change"}}, "warnings": ["This face's ending names its highest atoms, or an ionic crystal's highest cation, which needn't make up its whole outer plane.", "A barrier below about 1 eV may be no barrier at all, since r²SCAN's Fermi level stops near its own conduction edge, which lies up to 0.8 eV below HSE06's."], "work_of_adhesion_J_per_m2": 1.41, "work_to_part_J_per_m2": 1.41, "work_to_part_before_sides_relax_J_per_m2": 2.62, "work_to_part_by_PET_MAD_J_per_m2": 1.18, "given_back_as_sides_relax_J_per_m2": {"film": 0.87, "ceramic": 0.33}, "contact_angle_degrees": 120, "metal_surface_energy_J_per_m2": 2.86, "ceramic_surface_energy_mean_of_both_faces_J_per_m2": 1.45, "first_layer_above_highest_ceramic_atom_angstrom": 2.44, "first_layer_to_nearest_ceramic_atom": {"Ta–Sr": {"least_angstrom": 3.07, "mean_angstrom": 3.28, "film_atoms": 9, "film_atoms_near_the_least": 8, "near_means_within_angstrom": 0.35}, "Ta–O": {"least_angstrom": 2.08, "mean_angstrom": 3.02, "film_atoms": 9, "film_atoms_near_the_least": 4, "near_means_within_angstrom": 0.35}, "Ta–Zr": {"least_angstrom": 4.19, "mean_angstrom": 4.81, "film_atoms": 9, "film_atoms_near_the_least": 4, "near_means_within_angstrom": 0.35}}, "in_the_top_angstrom_of_a_cell_of_the_bare_face": "2 O and 2 Sr", "area_angstrom2": 67.3, "film_principal_strains": [0.0165, -0.0422], "angle_as_laid_between_film_shortest_in_plane_bond_and_face_shortest_repeat_degrees": 26.4, "k_mesh": [3, 3, 1], "electron_barrier_with_HSE06_edges_eV": 0.77, "ceramic_HSE06_gap_on_its_mesh_eV": 5.34, "barrier_range_over_the_middle_atoms_eV": 0.69, "barrier_definition": "The bulk's HSE06 conduction edge, lined up on the electrostatic potential at the slab's middle atoms, less the slab's r²SCAN+rVV10 Fermi level. The range is the span of those atoms' line-ups. That span is between single sites of a thin, relaxed slab, and isn't the mean's error. In 173 test designs the innermost atoms alone moved the mean by at most about 0.25 eV.", "bulk_HSE06_and_r2SCAN_edges_seconds_on_16_CPUs": 61, "crystals": ["SrZrO₃ is indexed in Pnma, with a = 5.824 Å, b = 8.187 Å, c = 5.776 Å, as DFT relaxed it. It started from the Crystallography Open Database's entry 1528398, which PET-MAD relaxed first."], "structure_relaxed_by_PET_MAD": {"cell_angstrom": [[5.776, 5.824, 0.0], [-5.776, 5.824, 0.0], [0.0, 0.0, 27.04]], "elements": ["Sr", "Sr", "Sr", "Sr", "O", "O", "O", "O", "O", "O", "O", "O", "Zr", "Zr", "Zr", "Zr", "O", "O", "O", "O", "Sr", "Sr", "Sr", "Sr", "O", "O", "O", "O", "O", "O", "O", "O", "Zr", "Zr", "Zr", "Zr", "O", "O", "O", "O", "Ta", "Ta", "Ta", "Ta", "Ta", "Ta", "Ta", "Ta", "Ta", "Ta", "Ta", "Ta", "Ta", "Ta", "Ta", "Ta", "Ta", "Ta", "Ta", "Ta", "Ta", "Ta", "Ta", "Ta", "Ta", "Ta", "Ta", "Ta", "Ta", "Ta", "Ta", "Ta", "Ta", "Ta", "Ta", "Ta"], "positions_angstrom": [[-2.962, 5.686, 11.555], [2.935, 5.811, 11.703], [-0.046, 8.603, 11.666], [0.037, 3.004, 11.532], [-2.433, 3.022, 11.906], [-2.608, 8.226, 11.914], [5.498, 6.359, 11.928], [-0.449, 5.799, 11.896], [1.547, 7.203, 10.161], [-4.219, 7.174, 9.903], [1.304, 10.094, 10.117], [1.452, 4.338, 10.081], [2.871, 8.755, 9.821], [-2.87, 8.696, 9.837], [-0.011, 11.718, 9.84], [0.018, 5.849, 9.812], [-1.532, 4.478, 9.52], [4.252, 4.467, 9.81], [-1.368, 1.575, 9.456], [-1.265, 7.427, 9.463], [2.927, 6.005, 7.75], [-2.849, 6.005, 7.75], [-0.039, 3.093, 7.75], [-0.039, 8.917, 7.75], [2.453, 8.626, 7.75], [2.453, 2.802, 7.75], [-5.341, 5.714, 7.75], [0.435, 5.714, 7.75], [-1.344, 1.547, 6.087], [-1.344, 7.371, 6.087], [-1.545, 4.459, 6.086], [4.231, 4.459, 6.086], [-5.714, 5.855, 5.811], [0.062, 5.855, 5.811], [2.826, 8.767, 5.811], [2.826, 2.943, 5.811], [1.296, 10.045, 5.501], [1.296, 4.221, 5.501], [1.592, 7.133, 5.5], [-4.184, 7.133, 5.5], [-0.252, 12.569, 13.972], [-1.45, 10.209, 14.729], [3.14, 13.675, 13.957], [-2.262, 14.686, 13.948], [-3.447, 12.115, 14.7], [1.027, 15.262, 14.642], [1.864, 10.992, 14.66], [-5.222, 14.151, 14.693], [-0.614, 17.396, 13.946], [1.441, 13.125, 16.714], [0.197, 10.538, 16.868], [-1.15, 7.973, 16.81], [-0.552, 15.026, 16.771], [-1.746, 12.457, 16.818], [-3.094, 9.894, 16.866], [-2.342, 17.05, 16.784], [-3.634, 14.437, 16.835], [-5.039, 11.816, 16.831], [-0.168, 12.808, 19.21], [-1.451, 10.22, 19.21], [3.041, 13.455, 19.21], [-2.093, 14.75, 19.21], [-3.376, 12.161, 19.21], [1.116, 15.397, 19.21], [1.758, 10.867, 19.21], [-5.302, 14.103, 19.21], [-0.809, 17.338, 19.21], [1.437, 13.132, 21.54], [0.153, 10.543, 21.54], [-1.13, 7.955, 21.54], [-0.488, 15.073, 21.54], [-1.772, 12.485, 21.54], [-3.056, 9.896, 21.54], [-2.414, 17.015, 21.54], [-3.697, 14.426, 21.54], [-4.981, 11.838, 21.54]]}, "structure_relaxed_by_DFT": {"cell_angstrom": [[5.776, 5.824, 0.0], [-5.776, 5.824, 0.0], [0.0, 0.0, 27.04]], "elements": ["Sr", "Sr", "Sr", "Sr", "O", "O", "O", "O", "O", "O", "O", "O", "Zr", "Zr", "Zr", "Zr", "O", "O", "O", "O", "Sr", "Sr", "Sr", "Sr", "O", "O", "O", "O", "O", "O", "O", "O", "Zr", "Zr", "Zr", "Zr", "O", "O", "O", "O", "Ta", "Ta", "Ta", "Ta", "Ta", "Ta", "Ta", "Ta", "Ta", "Ta", "Ta", "Ta", "Ta", "Ta", "Ta", "Ta", "Ta", "Ta", "Ta", "Ta", "Ta", "Ta", "Ta", "Ta", "Ta", "Ta", "Ta", "Ta", "Ta", "Ta", "Ta", "Ta", "Ta", "Ta", "Ta", "Ta"], "positions_angstrom": [[-2.978, 5.687, 11.564], [2.981, 5.849, 11.655], [-0.07, 8.575, 11.638], [0.055, 2.992, 11.543], [-2.407, 3.035, 11.885], [-2.619, 8.249, 11.897], [5.514, 6.337, 11.907], [-0.484, 5.781, 11.874], [1.545, 7.202, 10.15], [-4.205, 7.163, 9.892], [1.3, 10.086, 10.115], [1.44, 4.334, 10.07], [2.876, 8.761, 9.824], [-2.87, 8.7, 9.842], [-0.003, 11.713, 9.846], [0.009, 5.844, 9.817], [-1.55, 4.494, 9.494], [4.246, 4.477, 9.771], [-1.368, 1.576, 9.459], [-1.261, 7.435, 9.453], [2.927, 6.005, 7.75], [-2.849, 6.005, 7.75], [-0.039, 3.093, 7.75], [-0.039, 8.917, 7.75], [2.453, 8.626, 7.75], [2.453, 2.802, 7.75], [-5.341, 5.714, 7.75], [0.435, 5.714, 7.75], [-1.344, 1.547, 6.087], [-1.344, 7.371, 6.087], [-1.545, 4.459, 6.086], [4.231, 4.459, 6.086], [-5.714, 5.855, 5.811], [0.062, 5.855, 5.811], [2.826, 8.767, 5.811], [2.826, 2.943, 5.811], [1.296, 10.045, 5.501], [1.296, 4.221, 5.501], [1.592, 7.133, 5.5], [-4.184, 7.133, 5.5], [-0.258, 12.59, 14.002], [-1.452, 10.216, 14.674], [3.139, 13.665, 13.985], [-2.257, 14.671, 13.964], [-3.449, 12.102, 14.638], [0.993, 15.258, 14.627], [1.894, 11.001, 14.642], [-5.229, 14.172, 14.638], [-0.627, 17.409, 13.961], [1.44, 13.13, 16.682], [0.189, 10.568, 16.847], [-1.112, 7.976, 16.792], [-0.553, 15.04, 16.768], [-1.788, 12.461, 16.792], [-3.09, 9.869, 16.845], [-2.34, 17.043, 16.77], [-3.655, 14.446, 16.786], [-5.019, 11.814, 16.786], [-0.165, 12.805, 19.133], [-1.449, 10.216, 19.133], [3.044, 13.452, 19.133], [-2.09, 14.746, 19.133], [-3.374, 12.158, 19.133], [1.118, 15.393, 19.133], [1.76, 10.863, 19.133], [-5.299, 14.099, 19.133], [-0.807, 17.335, 19.133], [1.439, 13.128, 21.464], [0.156, 10.54, 21.464], [-1.128, 7.951, 21.464], [-0.486, 15.07, 21.464], [-1.77, 12.481, 21.464], [-3.053, 9.892, 21.464], [-2.411, 17.011, 21.464], [-3.695, 14.422, 21.464], [-4.978, 11.834, 21.464]]}, "run_times": ["search of a film's placings with PET-MAD (76 atoms): 95 s on 16 vCPUs (AMD EPYC).", "r²SCAN+rVV10 relaxation of a slab, 5 runs (36 to 76 atoms): 41 to 337 s each on 16 vCPUs (AMD EPYC, Intel Xeon).", "r²SCAN+rVV10 levels of a slab (76 atoms): 47 s on 16 vCPUs (AMD EPYC)."]}